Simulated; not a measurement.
{"conductor": "Mo (bcc)", "boundary": "Σ5 (001) twist boundary", "disorientation_deg": 36.9, "guest": "B", "series": ["The resistance that guests add to the Σ5 (001) twist boundary of Mo (bcc)", "The resistance that B adds to conductors' grain boundaries"], "method": "Landauer transmission at zero bias between two semi-infinite perfect crystals, from plane-wave PAW DFT in our DFT code, in r²SCAN, PBEsol and LAK (the meta-GGA of Lebeda, Aschebrock and Kümmel), all on one structure. The junction's potential comes from a slab of 167 atoms, with about 15 Å or more of each crystal, k-points that span 38 Å or more, a Gaussian smearing of 0.1 eV and no search for lower electronic states. Each crystal's potential comes from a bulk run of its own. The plane waves fade out smoothly around 450 eV in r²SCAN, 300 eV in PBEsol and 570 eV in LAK. The conductance per area, G, is averaged over the electrons' energies at 300 K, with the atoms at rest, and is summed over 634 inequivalent k-points in r²SCAN, which the program refined. With G₁ and G₂ the perfect crystals' ballistic conductances, the specific resistance is 1/G − (1/G₁ + 1/G₂)/2, a formula that takes the arriving electrons' directions to be randomised. 1 fΩ m² is 10⁻¹⁵ Ω m². Those sizes and methods are of the cell with 2.01 guests per nm². The clean boundary has the same cutoffs, in its own repeat.", "structure_found_by": "The clean boundary is flat, ordered and at 0 K. 1,030 trials on interatomic potentials, ranked by the learned potential PET-MAD, proposed its forms. r²SCAN relaxed the best in a periodic bicrystal, whose boundaries are about 13 Å apart, and this is the lowest that ended soundly, or the simplest that ties with it. It was then set between two perfect crystals at r²SCAN's lattice, which were held at the offset of that bicrystal's grains, and r²SCAN relaxed the 21 Å between them again, in a slab with about 7 Å or more of each. At 1.01 guests per nm², a learned potential proposed the guest's sites, r²SCAN relaxed 7 of them, and the lowest sound one was taken. Each denser cell starts from that site in a smaller repeat, with no new search, so it needn't be the lowest form at its coverage, and whether it would form wasn't calculated. Every cell was relaxed as a bicrystal with guests at one of its two boundaries, whose grains could part and slide, and then between perfect crystals as the clean one was. The guests are an ordered array, and not a random one. The dilute guest had no moment over 0.1 μB, so no cell has spin.", "tests": "On 15 ordered grain boundaries in 11 conductors, 25 Å of each crystal in the slab changed the resistance by at most 0.5%. Relaxing a region about 10 Å thicker around each of those boundaries changed its resistance by at most 2%. As a second code, SIESTA with TBtrans repeated 200 of our smaller ordered boundaries in PBEsol, on the same structures and by the same formula. Of those, 95 had a guest, and 183 were drawn at random. It gave no result on 2 more. Our DFT code's whole resistance differed from SIESTA's by a median 1.3%, and by at most 20%. In seven null tests, in which the guest was the host's own atom in a shaken supercell, the resistance came within 1.5% of the clean boundary's, and our margin for a real change is twice that. Without the refined run, what the guests add in the main method moved by a median 0.2% of the clean boundary's resistance, and by at most 3%, in 51 cells of 19 cases. A null test at copper's coherent twin was then 3.6% off, so without that run the margin is 7% at a boundary that reflects under a tenth.", "lab_check": "We found no usable measurement of what a known amount of an impurity adds to a boundary's resistance. On elemental metals' clean boundaries this method missed its lab check, as in earlier studies, since real polycrystals resisted up to several times as much.", "the_dilute_site": {"about": "In r²SCAN, PBEsol and RPBE, on r²SCAN's structures, scaled to each method's lattice, at a fixed length and at 0 K. A negative energy favours the boundary over the guest's lowest site in the bulk. In 20 tests, twice the area moved such an energy by about 0.04 eV on average (3 to 6% of the mean size), and by 0.2 eV at most. The lab check above isn't of these energies.", "sort": "an added atom", "distance_from_the_boundary's_plane_A": 0.28, "segregation_energy_eV": {"r²SCAN": -3.45, "PBEsol": -3.36, "RPBE": -3.17}}, "by_coverage": [{"guests_per_nm2": 1.01, "guests'_spacing_along_their_rows_and_between_those_A": [10.0, 9.9], "doubts": ["Some of these results are doubtful; see the notes after them."], "results": {"r²SCAN": {"specific_resistance_fOhm_m2": 1.14, "conductance_per_fOhm_m2": 0.5128, "perfect_crystal's_ballistic_conductance_per_fOhm_m2": 1.24, "percent_of_channels_reflected": 58.5, "percent_that_must_reflect_for_want_of_a_channel_at_the_same_wavevector_of_this_cell": 4.0, "program's_estimate_of_the_k_sum's_error_in_the_conductance_percent": 0.8}, "PBEsol": {"specific_resistance_fOhm_m2": 1.09, "conductance_per_fOhm_m2": 0.5338, "perfect_crystal's_ballistic_conductance_per_fOhm_m2": 1.27, "percent_of_channels_reflected": 58.1, "percent_that_must_reflect_for_want_of_a_channel_at_the_same_wavevector_of_this_cell": 4.0, "program's_estimate_of_the_k_sum's_error_in_the_conductance_percent": 0.6}, "LAK": {"specific_resistance_fOhm_m2": 1.22, "conductance_per_fOhm_m2": 0.4855, "perfect_crystal's_ballistic_conductance_per_fOhm_m2": 1.2, "percent_of_channels_reflected": 59.4, "percent_that_must_reflect_for_want_of_a_channel_at_the_same_wavevector_of_this_cell": 3.0, "program's_estimate_of_the_k_sum's_error_in_the_conductance_percent": 0.8}}, "clean_boundary's_specific_resistance_fOhm_m2": {"r²SCAN": 1.12, "PBEsol": 1.07, "LAK": 1.19}, "added_resistance_fOhm_m2": {"r²SCAN": 0.02, "PBEsol": 0.02, "LAK": 0.03}, "added_as_percent_of_the_clean": {"r²SCAN": 2, "PBEsol": 2, "LAK": 3}, "agreement": "The change is within our margin of 3% in every method.", "in_r²SCAN": {"guest's_neighbours_within_1.25_times_its_shortest_bonds_A": {"Mo": [2.2, 2.2, 2.24, 2.24, 2.28, 2.31, 2.31]}, "widening_over_the_clean_boundary_A": 0.06, "grains'_slide_from_the_start_A": 0.0, "largest_change_in_a_distance_under_3.5_A_from_the_start_A": 0.03, "guest's_Bader_charge_e": -1.09}, "notes_on_the_results": {"doubts": ["In r²SCAN and PBEsol and LAK this cell or the clean one lacks the second, refined self-consistent run, so their difference is less sure.", "In the transmission's longer slab r²SCAN leaves a force of 0.11 eV/Å on a relaxed atom."]}}, {"guests_per_nm2": 2.01, "guests'_spacing_along_their_rows_and_between_those_A": [7.0, 7.1], "doubts": ["Some of these results are doubtful; see the notes after them."], "results": {"r²SCAN": {"specific_resistance_fOhm_m2": 1.3, "conductance_per_fOhm_m2": 0.4746, "perfect_crystal's_ballistic_conductance_per_fOhm_m2": 1.24, "percent_of_channels_reflected": 61.6, "percent_that_must_reflect_for_want_of_a_channel_at_the_same_wavevector_of_this_cell": 7.0, "program's_estimate_of_the_k_sum's_error_in_the_conductance_percent": 0.9}, "PBEsol": {"specific_resistance_fOhm_m2": 1.23, "conductance_per_fOhm_m2": 0.4957, "perfect_crystal's_ballistic_conductance_per_fOhm_m2": 1.27, "percent_of_channels_reflected": 61.1, "percent_that_must_reflect_for_want_of_a_channel_at_the_same_wavevector_of_this_cell": 7.0, "program's_estimate_of_the_k_sum's_error_in_the_conductance_percent": 0.7}, "LAK": {"specific_resistance_fOhm_m2": 1.39, "conductance_per_fOhm_m2": 0.4494, "perfect_crystal's_ballistic_conductance_per_fOhm_m2": 1.2, "percent_of_channels_reflected": 62.4, "percent_that_must_reflect_for_want_of_a_channel_at_the_same_wavevector_of_this_cell": 6.0, "program's_estimate_of_the_k_sum's_error_in_the_conductance_percent": 0.7}}, "clean_boundary's_specific_resistance_fOhm_m2": {"r²SCAN": 1.12, "PBEsol": 1.07, "LAK": 1.19}, "added_resistance_fOhm_m2": {"r²SCAN": 0.18, "PBEsol": 0.16, "LAK": 0.2}, "added_as_percent_of_the_clean": {"r²SCAN": 16, "PBEsol": 15, "LAK": 17}, "agreement": "All 3 methods with a value have it raise the resistance, by 15% to 17%.", "in_r²SCAN": {"guest's_neighbours_within_1.25_times_its_shortest_bonds_A": {"Mo": [2.17, 2.17, 2.24, 2.24, 2.28, 2.32, 2.32]}, "widening_over_the_clean_boundary_A": 0.12, "grains'_slide_from_the_start_A": 0.01, "largest_change_in_a_distance_under_3.5_A_from_the_start_A": 0.12, "guest's_Bader_charge_e": -1.09}, "notes_on_the_results": {"doubts": ["In r²SCAN and PBEsol and LAK this cell or the clean one lacks the second, refined self-consistent run, so their difference is less sure.", "In the transmission's longer slab r²SCAN leaves a force of 0.11 eV/Å on a relaxed atom."]}}], "the_boundary": {"about": "In r²SCAN, for the clean boundary in the periodic bicrystal. A bond joins atoms within 3.8 Å. An atom is disturbed if its neighbours lie, as a root mean square, over a tenth of the shortest bond from their places in either grain.", "lattice_constants_A": [3.151, 3.151, 3.151], "energy_J_m2": 2.285, "excess_volume_A3_per_A2": 0.18, "repeat's_area_A2": 49.6, "the_boundary's_plane_is": "no mirror or glide plane", "disturbed_atoms_per_nm2": 36.3, "net_bonds_missing_per_nm2": 8.1, "shortest_distances_A": {"bicrystal": {"Mo–Mo": 2.51}, "bulk": {"Mo–Mo": 2.73}}}, "structure_at_2.01_guests_per_nm2": {"guest's_place_among_the_atoms_between_counted_from_0": 32, "repeat_in_the_plane_A": [[4.9818, -4.9818, 0.0], [4.9818, 4.9818, 0.0]], "lower_crystal": {"fills_the_heights_below_A": 2.611, "vectors_A": [[2.9891, -0.9964, 0.0], [0.9964, 2.9891, 0.0], [-1.9927, -0.9964, 1.5754]], "atoms_A": [["Mo", 4.486, -1.496, 6.55]]}, "atoms_between_A": [["Mo", 8.469, 0.497, 3.406], ["Mo", 4.487, -1.495, 3.403], ["Mo", 5.482, 1.493, 3.401], ["Mo", 1.495, -0.501, 3.403], ["Mo", 2.494, 2.489, 3.406], ["Mo", 6.477, -0.5, 4.976], ["Mo", 2.494, -2.495, 4.967], ["Mo", 3.486, 0.499, 4.967], ["Mo", 4.485, 3.486, 4.976], ["Mo", 5.481, -3.489, 4.964], ["Mo", 1.491, -0.5, 6.549], ["Mo", 4.489, -1.497, 6.549], ["Mo", 5.481, 1.493, 6.548], ["Mo", 2.492, 2.495, 6.564], ["Mo", 8.469, 0.49, 6.564], ["Mo", 5.48, -3.489, 8.097], ["Mo", 3.479, 0.497, 8.108], ["Mo", 2.499, -2.494, 8.108], ["Mo", 6.476, -0.489, 8.154], ["Mo", 4.484, 3.474, 8.154], ["Mo", 1.47, -0.502, 9.664], ["Mo", 4.508, -1.495, 9.664], ["Mo", 5.48, 1.493, 9.678], ["Mo", 7.482, -2.45, 9.724], ["Mo", 8.46, 0.453, 9.724], ["Mo", 5.48, -3.489, 11.151], ["Mo", 2.614, -2.403, 11.177], ["Mo", 3.363, 0.406, 11.177], ["Mo", 4.662, 3.319, 11.407], ["Mo", 6.297, -0.334, 11.407], ["Mo", 7.454, -2.239, 12.714], ["Mo", 8.487, 0.242, 12.714], ["B", 2.989, -0.998, 12.876], ["Mo", 4.823, -2.066, 13.349], ["Mo", 1.154, 0.069, 13.349], ["Mo", 6.782, 2.105, 13.556], ["Mo", 4.178, 0.88, 13.556], ["Mo", 6.104, -0.119, 14.929], ["Mo", 4.856, 3.104, 14.929], ["Mo", 1.968, 1.911, 15.14], ["Mo", 4.011, -3.908, 15.14], ["Mo", 2.989, -0.998, 15.159], ["Mo", 6.941, 1.99, 16.602], ["Mo", 4.021, 0.994, 16.602], ["Mo", 7.972, -0.999, 16.608], ["Mo", 4.985, -1.989, 16.623], ["Mo", 0.995, -0.008, 16.623], ["Mo", 4.972, 2.988, 18.164], ["Mo", 5.99, -0.004, 18.164], ["Mo", 3.985, -3.983, 18.202], ["Mo", 1.996, 1.985, 18.202], ["Mo", 2.99, -0.999, 18.203], ["Mo", 6.973, 1.987, 19.752], ["Mo", 7.973, -0.999, 19.755], ["Mo", 3.991, 0.996, 19.752], ["Mo", 4.983, -1.992, 19.76], ["Mo", 0.999, -0.007, 19.76], ["Mo", 5.982, -0.004, 21.339], ["Mo", 4.983, 2.986, 21.339], ["Mo", 3.988, -3.987, 21.345], ["Mo", 2.992, -1.0, 21.346], ["Mo", 1.996, 1.987, 21.345], ["Mo", 4.986, -1.996, 22.907], ["Mo", 3.989, 0.994, 22.906], ["Mo", 7.975, -1.0, 22.908], ["Mo", 6.978, 1.987, 22.906], ["Mo", 1.0, -0.005, 22.907]], "upper_crystal": {"fills_the_heights_above_A": 23.699, "vectors_A": [[2.9891, 0.9964, 0.0], [-0.9964, 2.9891, 0.0], [-0.9964, -1.9927, 1.5754]], "atoms_A": [["Mo", 6.979, 1.988, 19.761]]}}, "run_times": ["r²SCAN relaxation between two leads, in our DFT code (106 atoms): 16 s on one H200.", "r²SCAN relaxation of a bicrystal and its third vector, in our DFT code, 4 runs (82 to 165 atoms): 91 to 409 s each on 32 vCPUs (AMD EPYC 9755, Intel Xeon).", "r²SCAN relaxation between two leads, in our DFT code, 2 runs (107 to 213 atoms): 368 to 950 s each on 32 vCPUs (AMD EPYC 9755, Intel Xeon).", "r²SCAN transmission in our DFT code, 2 runs (167 to 333 atoms): 207 to 711 s each on one H100.", "PBEsol transmission in our DFT code, 2 runs (167 to 333 atoms): 241 to 633 s each on one H100.", "LAK transmission in our DFT code, 3 runs (166 to 333 atoms): 234 to 837 s each on one H100.", "r²SCAN transmission in our DFT code (166 atoms): 4,591 s on 32 vCPUs (AMD EPYC 9755).", "PBEsol transmission in our DFT code (166 atoms): 4,577 s on 32 vCPUs (AMD EPYC 9755)."]}